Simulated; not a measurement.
{"formula": "NaCl", "space_group": "Fm-3m", "property": "sound speeds, the Debye temperature, and rough estimates of the thermal conductivity", "method": {"name": "Christoffel's equation for sound, starting from the crystal as relaxed in PBEsol", "program": "dft", "run_in": "PBEsol", "by_quantity": ["Debye temperature, longitudinal speed of sound, transverse speed of sound: PBEsol, from the elastic constants"], "in_general": "The elastic constants, from strained cells in the ground state's own method, give the speeds and the Debye temperature. Cahill's model gives the conductivity of a glass, and Slack's formula a rough one for the crystal, with no scattering calculated and the anharmonicity guessed from Poisson's ratio. In our test on 51 measured crystals, with r²SCAN's elastic constants, Slack's was typically off by a factor of 2.6, either way. The ground state's own program gives the stresses. Our own scripts fit the elastic constants to them, and apply the published formulas."}, "structure": {"cell": {"a": 5.601}, "sites": [["Na", "4a", 0, 0, 0], ["Cl", "4b", 0.5, 0.5, 0.5]], "relaxed_in": "PBEsol", "starting_structure": "a measured one from the Crystallography Open Database"}, "values": {"longitudinal_sound_speed_of_a_polycrystal_in_km/s": 4.58, "shear_sound_speed_of_a_polycrystal_in_km/s": 2.63, "Debye_mean_of_the_sound_speeds_in_km/s": 2.9, "highest_sound_speed_in_any_direction_in_km/s": 4.99, "lowest_sound_speed_in_any_direction_in_km/s": 2.34, "acoustic_impedance_of_a_polycrystal_in_MRayl": 10.1, "Debye_temperature_from_the_elastic_constants_in_K": 308, "least_lattice_thermal_conductivity_at_300_K_by_Cahill's_model_in_W/(m_K)": 0.65, "lattice_thermal_conductivity_at_300_K_by_Slack's_formula_in_W/(m_K)": 7.0}, "notes_on_the_results": {"notes": ["Sound, from the elastic constants by the DFT code's PBEsol: in a polycrystal 4.58 km/s lengthwise and 2.63 in shear, from a bulk modulus of 25.9 GPa, a shear modulus of 15.3 GPa and a density of 2.21 g/cm³. Its acoustic impedance is 10.1 MRayl.", "The three waves' speeds in km/s are 4.99, 2.34 and 2.34 along a. Over all directions they range from 2.34 to 4.99.", "Debye temperature: 308 K, from a mean speed of 2.90 km/s, which is over the single crystal's directions and weights the slowest waves most.", "Cahill's model gives 0.65 W/(m K) at 300 K for the conductivity that its lattice would have as a glass, which is roughly the least that it could have.", "Slack's formula gives 7 W/(m K) at 300 K, for 2 atoms in the primitive cell and a Grüneisen parameter of 1.52, which is only guessed from Poisson's ratio, 0.25. No scattering of phonons was calculated."]}, "run_times": {"this_calculation": ["PBEsol relaxation in a fixed cell for the elastic constants, 2 runs (2 atoms, 432 k-points, 1 step): 1 s each on 4 vCPUs (Intel Xeon)."]}}